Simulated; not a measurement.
{"material": "amorphous La₀.₇Ga₀.₃O₁.₅ on 4H-SiC", "family": "amorphous insulators on GaN and silicon carbide", "design": {"channel": "4H-SiC", "host": "La", "guest": "Ga", "share": 0.3, "nitrogen": 0}, "what": "one periodic stack of amorphous La₀.₇Ga₀.₃O₁.₅ and 4H-SiC(0001), with two interfaces", "formula": "Ga11La25C120H24O66Si120", "method": "Quenched from the melt with the learned potential PET-MAD, and partly relaxed in r²SCAN with the channel's inner planes held. The barriers use this stack's line-up, HSE06 edges for the channel, and dielectric-dependent PBE0 edges for the vibrating glass. The channel is two mirrored halves, whose backs are capped with hydrogen and face each other across a gap.", "check_against_measurements": {"summary": "Barriers for holes were compared with 18 photoemission values from three groups, mostly of simple oxides on GaN. A change of insulator within one group's values was 0.63 eV off, against 1.03 eV for predicting no change, but among the metal oxides alone it was hardly better than predicting no change. Barriers for electrons failed the same check (1.6 eV off, no better than no change), and oxynitrides, the interface's own dipole and the other properties are unchecked.", "properties": {"barrier for holes": {"bar": "missed, with an error in a change of 0.63 eV, where 0.5 was allowed and predicting no change gives 1.03", "least_change_taken_as_resolved": "0.65 eV"}}, "failed": {"barrier for electrons": "an error in a change of 1.63 eV, against a bar of 0.50 and 1.60 for predicting no change"}}, "known_limit": "Against 12 measured cases on GaN and SiC, ten of this method's conduction edges were within about 0.8 eV, as often high as low. MgO's was about 3 eV too low, and that of an oxide of Al and Ti 1.5 eV too high. So a change in the barrier for electrons between insulators was no better than predicting none.", "caveats": ["By our own rule, a cell is partly crystallised if its cations' strongest Bragg peak is over half a perfect crystal's. Glassy ones have 0.15 to 0.4 of it, and some lie between.", "The hybrid's gaps of these glasses can miss those of real films by about 2 eV either way. Silica's is 9.9 eV against a measured 8.9 (Afanas'ev and Stesmans, 2000), and MgO's barriers on GaN are 2.3 eV for holes and 0.1 for electrons, against a measured 1.2 and 2.8 (Supardan and colleagues, 2019)."], "quench_ps": 13.8, "partly_crystallised": false, "strongest_bragg_peak_of_the_cations": 0.432, "barriers_ev": {"electrons": 0.235, "holes": 1.933}, "r2scan_gap_at_one_k_point_ev": 0.024, "largest_force_left_ev_angstrom": 0.195, "structure_from_learned_potential": {"lattice_angstrom": [[9.228, 5.328, 0.0], [-9.228, 5.328, 0.0], [0.0, 0.0, 45.451]], "sites_fractional": [["Si", 0.0015, 0.5008, 0.6048], ["Si", 0.1683, 0.8386, 0.6027], ["Si", 0.0047, 0.0065, 0.6038], ["Si", 0.165, 0.3357, 0.6045], ["Si", 0.3349, 0.6741, 0.6048], ["Si", 0.3372, 0.1809, 0.6004], ["Si", 0.5057, 0.5053, 0.6004], ["Si", 0.6707, 0.8388, 0.6033], ["Si", 0.4947, 0.0073, 0.6026], ["Si", 0.6686, 0.3359, 0.6034], ["Si", 0.8382, 0.6722, 0.603], ["Si", 0.8292, 0.164, 0.6042], ["C", 0.1675, 0.6692, 0.5899], ["C", 0.3308, 0.0065, 0.5881], ["C", 0.1662, 0.1725, 0.5885], ["C", 0.3345, 0.5044, 0.5904], ["C", 0.501, 0.8391, 0.5901], ["C", 0.5074, 0.3406, 0.5872], ["C", 0.6719, 0.6728, 0.5886], ["C", 0.8364, 0.0033, 0.5892], ["C", 0.6664, 0.1695, 0.5895], ["C", 0.8362, 0.5035, 0.5899], ["C", 0.0014, 0.8375, 0.5893], ["C", 0.9978, 0.3334, 0.5901], ["Si", 0.1667, 0.6667, 0.5481], ["Si", 0.3327, 0.0008, 0.5472], ["Si", 0.1657, 0.1676, 0.5475], ["Si", 0.3329, 0.5007, 0.5481], ["Si", 0.4999, 0.8341, 0.5482], ["Si", 0.5017, 0.3345, 0.5467], ["Si", 0.6681, 0.668, 0.5473], ["Si", 0.8341, 0.0008, 0.5479], ["Si", 0.6668, 0.1673, 0.5479], ["Si", 0.8339, 0.5005, 0.5481], ["Si", 1.0, 0.8339, 0.5477], ["Si", 0.9994, 0.333, 0.5484], ["C", 0.1667, 0.5, 0.5338], ["C", 0.3333, 0.8333, 0.5338], ["C", 0.1667, 1.0, 0.5338], ["C", 0.3333, 0.3333, 0.5338], ["C", 0.5, 0.6667, 0.5338], ["C", 0.5, 0.1667, 0.5338], ["C", 0.6667, 0.5, 0.5338], ["C", 0.8333, 0.8333, 0.5338], ["C", 0.6667, 1.0, 0.5338], ["C", 0.8333, 0.3333, 0.5338], ["C", 0.0, 0.6667, 0.5338], ["C", 0.0, 0.1667, 0.5338], ["Si", 0.1667, 0.5, 0.4921], ["Si", 0.3333, 0.8333, 0.4921], ["Si", 0.1667, 1.0, 0.4921], ["Si", 0.3333, 0.3333, 0.4921], ["Si", 0.5, 0.6667, 0.4921], ["Si", 0.5, 0.1667, 0.4921], ["Si", 0.6667, 0.5, 0.4921], ["Si", 0.8333, 0.8333, 0.4921], ["Si", 0.6667, 1.0, 0.4921], ["Si", 0.8333, 0.3333, 0.4921], ["Si", 0.0, 0.6667, 0.4921], ["Si", 0.0, 0.1667, 0.4921], ["C", 0.1667, 0.6667, 0.4783], ["C", 0.3333, 0.0, 0.4783], ["C", 0.1667, 0.1667, 0.4783], ["C", 0.3333, 0.5, 0.4783], ["C", 0.5, 0.8333, 0.4783], ["C", 0.5, 0.3333, 0.4783], ["C", 0.6667, 0.6667, 0.4783], ["C", 0.8333, 0.0, 0.4783], ["C", 0.6667, 0.1667, 0.4783], ["C", 0.8333, 0.5, 0.4783], ["C", 0.0, 0.8333, 0.4783], ["C", 0.0, 0.3333, 0.4783], ["Si", 0.1667, 0.6667, 0.4367], ["Si", 0.3333, 0.0, 0.4367], ["Si", 0.1667, 0.1667, 0.4367], ["Si", 0.3333, 0.5, 0.4367], ["Si", 0.5, 0.8333, 0.4367], ["Si", 0.5, 0.3333, 0.4367], ["Si", 0.6667, 0.6667, 0.4367], ["Si", 0.8333, 0.0, 0.4367], ["Si", 0.6667, 0.1667, 0.4367], ["Si", 0.8333, 0.5, 0.4367], ["Si", 0.0, 0.8333, 0.4367], ["Si", 0.0, 0.3333, 0.4367], ["C", 1.0, 0.5, 0.423], ["C", 0.1667, 0.8333, 0.423], ["C", 0.0, 0.0, 0.423], ["C", 0.1667, 0.3333, 0.423], ["C", 0.3333, 0.6667, 0.423], ["C", 0.3333, 0.1667, 0.423], ["C", 0.5, 0.5, 0.423], ["C", 0.6667, 0.8333, 0.423], ["C", 0.5, 1.0, 0.423], ["C", 0.6667, 0.3333, 0.423], ["C", 0.8333, 0.6667, 0.423], ["C", 0.8333, 0.1667, 0.423], ["Si", 1.0, 0.5, 0.3814], ["Si", 0.1667, 0.8333, 0.3814], ["Si", 0.0, 0.0, 0.3814], ["Si", 0.1667, 0.3333, 0.3814], ["Si", 0.3333, 0.6667, 0.3814], ["Si", 0.3333, 0.1667, 0.3814], ["Si", 0.5, 0.5, 0.3814], ["Si", 0.6667, 0.8333, 0.3814], ["Si", 0.5, 1.0, 0.3814], ["Si", 0.6667, 0.3333, 0.3814], ["Si", 0.8333, 0.6667, 0.3814], ["Si", 0.8333, 0.1667, 0.3814], ["C", 0.1667, 0.6667, 0.3675], ["C", 0.3333, 0.0, 0.3675], ["C", 0.1667, 0.1667, 0.3675], ["C", 0.3333, 0.5, 0.3675], ["C", 0.5, 0.8333, 0.3675], ["C", 0.5, 0.3333, 0.3675], ["C", 0.6667, 0.6667, 0.3675], ["C", 0.8333, 0.0, 0.3675], ["C", 0.6667, 0.1667, 0.3675], ["C", 0.8333, 0.5, 0.3675], ["C", 0.0, 0.8333, 0.3675], ["C", 0.0, 0.3333, 0.3675], ["H", 0.1667, 0.6667, 0.3439], ["H", 0.3333, 0.0, 0.3439], ["H", 0.1667, 0.1667, 0.3439], ["H", 0.3333, 0.5, 0.3439], ["H", 0.5, 0.8333, 0.3439], ["H", 0.5, 0.3333, 0.3439], ["H", 0.6667, 0.6667, 0.3439], ["H", 0.8333, 0.0, 0.3439], ["H", 0.6667, 0.1667, 0.3439], ["H", 0.8333, 0.5, 0.3439], ["H", 0.0, 0.8333, 0.3439], ["H", 0.0, 0.3333, 0.3439], ["Si", 0.9943, 0.4977, 0.9986], ["Si", 0.1652, 0.8318, 0.0002], ["Si", 0.0051, 0.9997, 0.0003], ["Si", 0.1575, 0.3264, 0.0014], ["Si", 0.3289, 0.665, 0.0015], ["Si", 0.3346, 0.1736, 0.001], ["Si", 0.4972, 0.4992, 0.001], ["Si", 0.6623, 0.8312, 0.9981], ["Si", 0.496, 0.0028, 0.9984], ["Si", 0.6646, 0.3355, 0.9982], ["Si", 0.8302, 0.6669, 0.9977], ["Si", 0.8295, 0.1646, 0.9983], ["C", 0.1625, 0.664, 0.0139], ["C", 0.3309, 0.0016, 0.0137], ["C", 0.1653, 0.1664, 0.0153], ["C", 0.3286, 0.497, 0.0144], ["C", 0.4975, 0.8346, 0.013], ["C", 0.5018, 0.3368, 0.0146], ["C", 0.6645, 0.667, 0.0131], ["C", 0.8323, 0.9981, 0.0123], ["C", 0.6643, 0.1671, 0.0126], ["C", 0.8307, 0.5013, 0.013], ["C", 0.9975, 0.8301, 0.0137], ["C", 0.9936, 0.3312, 0.0137], ["Si", 0.1655, 0.666, 0.0553], ["Si", 0.3331, 0.0002, 0.0551], ["Si", 0.1663, 0.1664, 0.0559], ["Si", 0.3326, 0.4993, 0.0557], ["Si", 0.5, 0.8341, 0.0549], ["Si", 0.501, 0.3342, 0.0556], ["Si", 0.6668, 0.6669, 0.0549], ["Si", 0.833, 0.9997, 0.0545], ["Si", 0.6663, 0.1669, 0.0546], ["Si", 0.8328, 0.5004, 0.0546], ["Si", 0.9993, 0.8323, 0.0551], ["Si", 0.9982, 0.3328, 0.0551], ["C", 0.1667, 0.5, 0.0691], ["C", 0.3333, 0.8333, 0.0691], ["C", 0.1667, 1.0, 0.0691], ["C", 0.3333, 0.3333, 0.0691], ["C", 0.5, 0.6667, 0.0691], ["C", 0.5, 0.1667, 0.0691], ["C", 0.6667, 0.5, 0.0691], ["C", 0.8333, 0.8333, 0.0691], ["C", 0.6667, 1.0, 0.0691], ["C", 0.8333, 0.3333, 0.0691], ["C", 0.0, 0.6667, 0.0691], ["C", 0.0, 0.1667, 0.0691], ["Si", 0.1667, 0.5, 0.1108], ["Si", 0.3333, 0.8333, 0.1108], ["Si", 0.1667, 1.0, 0.1108], ["Si", 0.3333, 0.3333, 0.1108], ["Si", 0.5, 0.6667, 0.1108], ["Si", 0.5, 0.1667, 0.1108], ["Si", 0.6667, 0.5, 0.1108], ["Si", 0.8333, 0.8333, 0.1108], ["Si", 0.6667, 1.0, 0.1108], ["Si", 0.8333, 0.3333, 0.1108], ["Si", 0.0, 0.6667, 0.1108], ["Si", 0.0, 0.1667, 0.1108], ["C", 0.1667, 0.6667, 0.1247], ["C", 0.3333, 0.0, 0.1247], ["C", 0.1667, 0.1667, 0.1247], ["C", 0.3333, 0.5, 0.1247], ["C", 0.5, 0.8333, 0.1247], ["C", 0.5, 0.3333, 0.1247], ["C", 0.6667, 0.6667, 0.1247], ["C", 0.8333, 0.0, 0.1247], ["C", 0.6667, 0.1667, 0.1247], ["C", 0.8333, 0.5, 0.1247], ["C", 0.0, 0.8333, 0.1247], ["C", 0.0, 0.3333, 0.1247], ["Si", 0.1667, 0.6667, 0.1662], ["Si", 0.3333, 0.0, 0.1662], ["Si", 0.1667, 0.1667, 0.1662], ["Si", 0.3333, 0.5, 0.1662], ["Si", 0.5, 0.8333, 0.1662], ["Si", 0.5, 0.3333, 0.1662], ["Si", 0.6667, 0.6667, 0.1662], ["Si", 0.8333, 0.0, 0.1662], ["Si", 0.6667, 0.1667, 0.1662], ["Si", 0.8333, 0.5, 0.1662], ["Si", 0.0, 0.8333, 0.1662], ["Si", 0.0, 0.3333, 0.1662], ["C", 1.0, 0.5, 0.1799], ["C", 0.1667, 0.8333, 0.1799], ["C", 0.0, 0.0, 0.1799], ["C", 0.1667, 0.3333, 0.1799], ["C", 0.3333, 0.6667, 0.1799], ["C", 0.3333, 0.1667, 0.1799], ["C", 0.5, 0.5, 0.1799], ["C", 0.6667, 0.8333, 0.1799], ["C", 0.5, 1.0, 0.1799], ["C", 0.6667, 0.3333, 0.1799], ["C", 0.8333, 0.6667, 0.1799], ["C", 0.8333, 0.1667, 0.1799], ["Si", 1.0, 0.5, 0.2216], ["Si", 0.1667, 0.8333, 0.2216], ["Si", 0.0, 0.0, 0.2216], ["Si", 0.1667, 0.3333, 0.2216], ["Si", 0.3333, 0.6667, 0.2216], ["Si", 0.3333, 0.1667, 0.2216], ["Si", 0.5, 0.5, 0.2216], ["Si", 0.6667, 0.8333, 0.2216], ["Si", 0.5, 1.0, 0.2216], ["Si", 0.6667, 0.3333, 0.2216], ["Si", 0.8333, 0.6667, 0.2216], ["Si", 0.8333, 0.1667, 0.2216], ["C", 0.1667, 0.6667, 0.2355], ["C", 0.3333, 0.0, 0.2355], ["C", 0.1667, 0.1667, 0.2355], ["C", 0.3333, 0.5, 0.2355], ["C", 0.5, 0.8333, 0.2355], ["C", 0.5, 0.3333, 0.2355], ["C", 0.6667, 0.6667, 0.2355], ["C", 0.8333, 0.0, 0.2355], ["C", 0.6667, 0.1667, 0.2355], ["C", 0.8333, 0.5, 0.2355], ["C", 0.0, 0.8333, 0.2355], ["C", 0.0, 0.3333, 0.2355], ["H", 0.1667, 0.6667, 0.259], ["H", 0.3333, 0.0, 0.259], ["H", 0.1667, 0.1667, 0.259], ["H", 0.3333, 0.5, 0.259], ["H", 0.5, 0.8333, 0.259], ["H", 0.5, 0.3333, 0.259], ["H", 0.6667, 0.6667, 0.259], ["H", 0.8333, 0.0, 0.259], ["H", 0.6667, 0.1667, 0.259], ["H", 0.8333, 0.5, 0.259], ["H", 0.0, 0.8333, 0.259], ["H", 0.0, 0.3333, 0.259], ["O", 0.2115, 0.2655, 0.7652], ["O", 0.0177, 0.1801, 0.8976], ["O", 0.3363, 0.6806, 0.6412], ["La", 0.0848, 0.0362, 0.8629], ["La", 0.4484, 0.8315, 0.929], ["O", 0.4543, 0.5221, 0.744], ["O", 0.3609, 0.0526, 0.7613], ["O", 0.9331, 0.9504, 0.777], ["O", 0.985, 0.4947, 0.9628], ["O", 0.9233, 0.2838, 0.7664], ["O", 0.0026, 0.8929, 0.9059], ["O", 0.6829, 0.6558, 0.795], ["O", 0.318, 0.4997, 0.9121], ["Ga", 0.1328, 0.3753, 0.8955], ["O", 0.2181, 0.7442, 0.7243], ["O", 0.1509, 0.3212, 0.9653], ["O", 0.9579, 0.429, 0.8252], ["O", 0.5145, 0.0694, 0.8273], ["La", 0.7527, 0.2668, 0.8037], ["La", 0.5741, 0.9473, 0.6718], ["O", 0.6794, 0.8425, 0.6387], ["La", 0.2746, 0.0623, 0.6691], ["La", 0.0913, 0.6805, 0.677], ["O", 0.8107, 0.1464, 0.64], ["O", 0.0659, 0.8787, 0.696], ["La", 0.6335, 0.6024, 0.9228], ["O", 0.2973, 0.147, 0.8878], ["O", 0.1617, 0.343, 0.6405], ["La", 0.8694, 0.994, 0.9315], ["La", 0.6337, 0.2917, 0.7152], ["La", 0.0107, 0.6704, 0.9276], ["Ga", 0.8347, 0.7458, 0.7703], ["Ga", 0.3062, 0.4773, 0.9513], ["Ga", 0.1369, 0.7823, 0.8015], ["O", 0.6959, 0.9782, 0.8018], ["O", 0.2091, 0.6508, 0.7927], ["O", 0.7344, 0.1465, 0.7038], ["O", 0.3304, 0.1804, 0.821], ["O", 0.5264, 0.8935, 0.7488], ["O", 0.6442, 0.8325, 0.9024], ["O", 0.4343, 0.0318, 0.7014], ["La", 0.7807, 0.6235, 0.8459], ["O", 0.6551, 0.8255, 0.9621], ["O", 0.4866, 0.0024, 0.9625], ["La", 0.3583, 0.5129, 0.6694], ["O", 0.4746, 0.018, 0.6378], ["O", 0.8279, 0.1611, 0.9621], ["O", 0.2478, 0.8006, 0.9015], ["La", 0.0316, 0.5327, 0.7485], ["O", 0.1686, 0.8425, 0.6384], ["Ga", 0.8597, 0.9731, 0.8122], ["La", 0.7882, 0.0472, 0.7458], ["O", 0.3495, 0.2206, 0.6347], ["O", 0.0275, 0.4716, 0.899], ["O", 0.0169, 0.0097, 0.6395], ["La", 0.7895, 0.3047, 0.9271], ["O", 0.3437, 0.1968, 0.9661], ["La", 0.8627, 0.8741, 0.6766], ["O", 0.0023, 0.4963, 0.6407], ["O", 0.8251, 0.6706, 0.9615], ["O", 0.6809, 0.3587, 0.7615], ["La", 0.4716, 0.7407, 0.7908], ["O", 0.5608, 0.7315, 0.6919], ["O", 0.957, 0.0753, 0.7097], ["O", 0.9077, 0.4686, 0.7038], ["O", 0.9923, 0.719, 0.7711], ["O", 0.432, 0.735, 0.8469], ["O", 0.3889, 0.507, 0.8111], ["La", 0.1311, 0.0329, 0.7409], ["O", 0.7782, 0.5269, 0.9001], ["O", 0.2114, 0.4361, 0.8574], ["O", 0.545, 0.5206, 0.8701], ["Ga", 0.3774, 0.9183, 0.7356], ["O", 0.3232, 0.6509, 0.9651], ["La", 0.9575, 0.2878, 0.6777], ["Ga", 0.6744, 0.5041, 0.6548], ["O", 0.1679, 0.826, 0.9644], ["O", 0.5243, 0.5141, 0.6364], ["Ga", 0.4108, 0.5492, 0.8523], ["La", 0.6393, 0.9568, 0.8595], ["La", 0.4869, 0.3829, 0.7873], ["O", 0.4828, 0.5, 0.9645], ["O", 0.7773, 0.7664, 0.7331], ["Ga", 0.6026, 0.6315, 0.7188], ["O", 0.8375, 0.6687, 0.6403], ["O", 0.9889, 0.1438, 0.8293], ["O", 0.6691, 0.3435, 0.6399], ["O", 0.3017, 0.2404, 0.7076], ["Ga", 0.2722, 0.367, 0.7309], ["La", 0.5049, 0.2386, 0.8635], ["La", 0.2415, 0.0326, 0.9329], ["O", 0.6641, 0.3402, 0.9625], ["Ga", 0.3443, 0.0253, 0.8052], ["O", 0.8157, 0.8637, 0.8459], ["La", 0.1218, 0.3585, 0.8066], ["La", 0.1592, 0.6395, 0.8598], ["O", 0.0371, 0.7484, 0.8378], ["O", 0.6304, 0.5033, 0.6936], ["O", 0.6475, 0.3942, 0.825], ["O", 0.0294, 0.0039, 0.965], ["O", 0.1767, 0.4405, 0.7092], ["O", 0.6273, 0.1258, 0.8911]]}, "structure_after_r2scan": {"lattice_angstrom": [[9.228, 5.328, 0.0], [-9.228, 5.328, 0.0], [0.0, 0.0, 45.451]], "sites_fractional": [["Si", 0.0003, 0.4959, 0.6042], ["Si", 0.1666, 0.8336, 0.6029], ["Si", 0.0038, 0.0043, 0.6042], ["Si", 0.1672, 0.3345, 0.6045], ["Si", 0.3352, 0.6717, 0.6048], ["Si", 0.336, 0.1761, 0.6016], ["Si", 0.5049, 0.5011, 0.6011], ["Si", 0.6731, 0.8343, 0.6029], ["Si", 0.496, 0.0038, 0.6028], ["Si", 0.6677, 0.3309, 0.6028], ["Si", 0.837, 0.6665, 0.6027], ["Si", 0.8292, 0.1613, 0.6041], ["C", 0.167, 0.6657, 0.5898], ["C", 0.3304, 0.0024, 0.5887], ["C", 0.1662, 0.1696, 0.5889], ["C", 0.3353, 0.5026, 0.5905], ["C", 0.5022, 0.8359, 0.5904], ["C", 0.5047, 0.3359, 0.5876], ["C", 0.6705, 0.6673, 0.5885], ["C", 0.8361, 0.0004, 0.589], ["C", 0.6658, 0.1655, 0.5891], ["C", 0.835, 0.499, 0.5894], ["C", 0.0002, 0.8344, 0.5896], ["C", 0.9982, 0.3295, 0.5899], ["Si", 0.167, 0.6665, 0.5482], ["Si", 0.3328, 0.0006, 0.5476], ["Si", 0.1661, 0.1673, 0.5478], ["Si", 0.3335, 0.5007, 0.5482], ["Si", 0.5005, 0.8339, 0.5483], ["Si", 0.5014, 0.3339, 0.547], ["Si", 0.668, 0.6672, 0.5474], ["Si", 0.8345, 0.0007, 0.5479], ["Si", 0.6669, 0.1668, 0.5478], ["Si", 0.8339, 0.5, 0.5479], ["Si", 1.0, 0.8338, 0.548], ["Si", 0.9997, 0.3324, 0.5483], ["C", 0.1667, 0.5, 0.5338], ["C", 0.3333, 0.8333, 0.5338], ["C", 0.1667, 1.0, 0.5338], ["C", 0.3333, 0.3333, 0.5338], ["C", 0.5, 0.6667, 0.5338], ["C", 0.5, 0.1667, 0.5338], ["C", 0.6667, 0.5, 0.5338], ["C", 0.8333, 0.8333, 0.5338], ["C", 0.6667, 1.0, 0.5338], ["C", 0.8333, 0.3333, 0.5338], ["C", 0.0, 0.6667, 0.5338], ["C", 0.0, 0.1667, 0.5338], ["Si", 0.1667, 0.5, 0.4921], ["Si", 0.3333, 0.8333, 0.4921], ["Si", 0.1667, 1.0, 0.4921], ["Si", 0.3333, 0.3333, 0.4921], ["Si", 0.5, 0.6667, 0.4921], ["Si", 0.5, 0.1667, 0.4921], ["Si", 0.6667, 0.5, 0.4921], ["Si", 0.8333, 0.8333, 0.4921], ["Si", 0.6667, 1.0, 0.4921], ["Si", 0.8333, 0.3333, 0.4921], ["Si", 0.0, 0.6667, 0.4921], ["Si", 0.0, 0.1667, 0.4921], ["C", 0.1667, 0.6667, 0.4783], ["C", 0.3333, 0.0, 0.4783], ["C", 0.1667, 0.1667, 0.4783], ["C", 0.3333, 0.5, 0.4783], ["C", 0.5, 0.8333, 0.4783], ["C", 0.5, 0.3333, 0.4783], ["C", 0.6667, 0.6667, 0.4783], ["C", 0.8333, 0.0, 0.4783], ["C", 0.6667, 0.1667, 0.4783], ["C", 0.8333, 0.5, 0.4783], ["C", 0.0, 0.8333, 0.4783], ["C", 0.0, 0.3333, 0.4783], ["Si", 0.1667, 0.6667, 0.4367], ["Si", 0.3333, 0.0, 0.4367], ["Si", 0.1667, 0.1667, 0.4367], ["Si", 0.3333, 0.5, 0.4367], ["Si", 0.5, 0.8333, 0.4367], ["Si", 0.5, 0.3333, 0.4367], ["Si", 0.6667, 0.6667, 0.4367], ["Si", 0.8333, 0.0, 0.4367], ["Si", 0.6667, 0.1667, 0.4367], ["Si", 0.8333, 0.5, 0.4367], ["Si", 0.0, 0.8333, 0.4367], ["Si", 0.0, 0.3333, 0.4367], ["C", 1.0, 0.5, 0.423], ["C", 0.1667, 0.8333, 0.423], ["C", 0.0, 0.0, 0.423], ["C", 0.1667, 0.3333, 0.423], ["C", 0.3333, 0.6667, 0.423], ["C", 0.3333, 0.1667, 0.423], ["C", 0.5, 0.5, 0.423], ["C", 0.6667, 0.8333, 0.423], ["C", 0.5, 1.0, 0.423], ["C", 0.6667, 0.3333, 0.423], ["C", 0.8333, 0.6667, 0.423], ["C", 0.8333, 0.1667, 0.423], ["Si", 1.0, 0.5, 0.3814], ["Si", 0.1667, 0.8333, 0.3814], ["Si", 0.0, 0.0, 0.3814], ["Si", 0.1667, 0.3333, 0.3814], ["Si", 0.3333, 0.6667, 0.3814], ["Si", 0.3333, 0.1667, 0.3814], ["Si", 0.5, 0.5, 0.3814], ["Si", 0.6667, 0.8333, 0.3814], ["Si", 0.5, 1.0, 0.3814], ["Si", 0.6667, 0.3333, 0.3814], ["Si", 0.8333, 0.6667, 0.3814], ["Si", 0.8333, 0.1667, 0.3814], ["C", 0.1667, 0.6667, 0.3675], ["C", 0.3333, 0.0, 0.3675], ["C", 0.1667, 0.1667, 0.3675], ["C", 0.3333, 0.5, 0.3675], ["C", 0.5, 0.8333, 0.3675], ["C", 0.5, 0.3333, 0.3675], ["C", 0.6667, 0.6667, 0.3675], ["C", 0.8333, 0.0, 0.3675], ["C", 0.6667, 0.1667, 0.3675], ["C", 0.8333, 0.5, 0.3675], ["C", 0.0, 0.8333, 0.3675], ["C", 0.0, 0.3333, 0.3675], ["H", 0.1667, 0.6667, 0.3439], ["H", 0.3333, 0.0, 0.3439], ["H", 0.1667, 0.1667, 0.3439], ["H", 0.3333, 0.5, 0.3439], ["H", 0.5, 0.8333, 0.3439], ["H", 0.5, 0.3333, 0.3439], ["H", 0.6667, 0.6667, 0.3439], ["H", 0.8333, 0.0, 0.3439], ["H", 0.6667, 0.1667, 0.3439], ["H", 0.8333, 0.5, 0.3439], ["H", 0.0, 0.8333, 0.3439], ["H", 0.0, 0.3333, 0.3439], ["Si", 0.9957, 0.4958, 0.9987], ["Si", 0.1652, 0.8307, 1.0], ["Si", 0.0067, 0.0006, 0.0009], ["Si", 0.1608, 0.329, 0.0012], ["Si", 0.3306, 0.665, 0.0004], ["Si", 0.3366, 0.1762, 0.0011], ["Si", 0.5, 0.501, 0.0012], ["Si", 0.6642, 0.8336, 0.9988], ["Si", 0.4965, 0.0026, 0.9979], ["Si", 0.6669, 0.3357, 0.997], ["Si", 0.8323, 0.6683, 0.9969], ["Si", 0.8327, 0.1621, 0.9982], ["C", 0.1633, 0.6627, 0.0136], ["C", 0.3305, 0.0012, 0.0134], ["C", 0.1663, 0.1673, 0.0155], ["C", 0.3303, 0.4979, 0.0145], ["C", 0.4967, 0.8339, 0.0131], ["C", 0.5042, 0.3369, 0.0145], ["C", 0.6663, 0.6676, 0.0134], ["C", 0.8336, 0.9971, 0.0133], ["C", 0.6654, 0.1661, 0.0121], ["C", 0.8309, 0.5005, 0.0127], ["C", 0.9977, 0.8293, 0.0138], ["C", 0.9943, 0.3294, 0.0139], ["Si", 0.1661, 0.666, 0.0551], ["Si", 0.3334, 0.0006, 0.0549], ["Si", 0.167, 0.1671, 0.056], ["Si", 0.3331, 0.5, 0.0555], ["Si", 0.4999, 0.8342, 0.0548], ["Si", 0.502, 0.3346, 0.0554], ["Si", 0.6678, 0.6675, 0.0548], ["Si", 0.8337, 1.0, 0.0548], ["Si", 0.6669, 0.1673, 0.0541], ["Si", 0.8331, 0.5007, 0.0543], ["Si", 0.9995, 0.8323, 0.055], ["Si", 0.9989, 0.3329, 0.0551], ["C", 0.1667, 0.5, 0.0691], ["C", 0.3333, 0.8333, 0.0691], ["C", 0.1667, 1.0, 0.0691], ["C", 0.3333, 0.3333, 0.0691], ["C", 0.5, 0.6667, 0.0691], ["C", 0.5, 0.1667, 0.0691], ["C", 0.6667, 0.5, 0.0691], ["C", 0.8333, 0.8333, 0.0691], ["C", 0.6667, 1.0, 0.0691], ["C", 0.8333, 0.3333, 0.0691], ["C", 0.0, 0.6667, 0.0691], ["C", 0.0, 0.1667, 0.0691], ["Si", 0.1667, 0.5, 0.1108], ["Si", 0.3333, 0.8333, 0.1108], ["Si", 0.1667, 1.0, 0.1108], ["Si", 0.3333, 0.3333, 0.1108], ["Si", 0.5, 0.6667, 0.1108], ["Si", 0.5, 0.1667, 0.1108], ["Si", 0.6667, 0.5, 0.1108], ["Si", 0.8333, 0.8333, 0.1108], ["Si", 0.6667, 1.0, 0.1108], ["Si", 0.8333, 0.3333, 0.1108], ["Si", 0.0, 0.6667, 0.1108], ["Si", 0.0, 0.1667, 0.1108], ["C", 0.1667, 0.6667, 0.1247], ["C", 0.3333, 0.0, 0.1247], ["C", 0.1667, 0.1667, 0.1247], ["C", 0.3333, 0.5, 0.1247], ["C", 0.5, 0.8333, 0.1247], ["C", 0.5, 0.3333, 0.1247], ["C", 0.6667, 0.6667, 0.1247], ["C", 0.8333, 0.0, 0.1247], ["C", 0.6667, 0.1667, 0.1247], ["C", 0.8333, 0.5, 0.1247], ["C", 0.0, 0.8333, 0.1247], ["C", 0.0, 0.3333, 0.1247], ["Si", 0.1667, 0.6667, 0.1662], ["Si", 0.3333, 0.0, 0.1662], ["Si", 0.1667, 0.1667, 0.1662], ["Si", 0.3333, 0.5, 0.1662], ["Si", 0.5, 0.8333, 0.1662], ["Si", 0.5, 0.3333, 0.1662], ["Si", 0.6667, 0.6667, 0.1662], ["Si", 0.8333, 0.0, 0.1662], ["Si", 0.6667, 0.1667, 0.1662], ["Si", 0.8333, 0.5, 0.1662], ["Si", 0.0, 0.8333, 0.1662], ["Si", 0.0, 0.3333, 0.1662], ["C", 1.0, 0.5, 0.1799], ["C", 0.1667, 0.8333, 0.1799], ["C", 0.0, 0.0, 0.1799], ["C", 0.1667, 0.3333, 0.1799], ["C", 0.3333, 0.6667, 0.1799], ["C", 0.3333, 0.1667, 0.1799], ["C", 0.5, 0.5, 0.1799], ["C", 0.6667, 0.8333, 0.1799], ["C", 0.5, 1.0, 0.1799], ["C", 0.6667, 0.3333, 0.1799], ["C", 0.8333, 0.6667, 0.1799], ["C", 0.8333, 0.1667, 0.1799], ["Si", 1.0, 0.5, 0.2216], ["Si", 0.1667, 0.8333, 0.2216], ["Si", 0.0, 0.0, 0.2216], ["Si", 0.1667, 0.3333, 0.2216], ["Si", 0.3333, 0.6667, 0.2216], ["Si", 0.3333, 0.1667, 0.2216], ["Si", 0.5, 0.5, 0.2216], ["Si", 0.6667, 0.8333, 0.2216], ["Si", 0.5, 1.0, 0.2216], ["Si", 0.6667, 0.3333, 0.2216], ["Si", 0.8333, 0.6667, 0.2216], ["Si", 0.8333, 0.1667, 0.2216], ["C", 0.1667, 0.6667, 0.2355], ["C", 0.3333, 0.0, 0.2355], ["C", 0.1667, 0.1667, 0.2355], ["C", 0.3333, 0.5, 0.2355], ["C", 0.5, 0.8333, 0.2355], ["C", 0.5, 0.3333, 0.2355], ["C", 0.6667, 0.6667, 0.2355], ["C", 0.8333, 0.0, 0.2355], ["C", 0.6667, 0.1667, 0.2355], ["C", 0.8333, 0.5, 0.2355], ["C", 0.0, 0.8333, 0.2355], ["C", 0.0, 0.3333, 0.2355], ["H", 0.1667, 0.6667, 0.259], ["H", 0.3333, 0.0, 0.259], ["H", 0.1667, 0.1667, 0.259], ["H", 0.3333, 0.5, 0.259], ["H", 0.5, 0.8333, 0.259], ["H", 0.5, 0.3333, 0.259], ["H", 0.6667, 0.6667, 0.259], ["H", 0.8333, 0.0, 0.259], ["H", 0.6667, 0.1667, 0.259], ["H", 0.8333, 0.5, 0.259], ["H", 0.0, 0.8333, 0.259], ["H", 0.0, 0.3333, 0.259], ["O", 0.2353, 0.227, 0.7657], ["O", 0.0486, 0.1335, 0.9001], ["O", 0.3378, 0.6789, 0.6415], ["La", 0.0985, 0.9883, 0.8627], ["La", 0.4746, 0.8395, 0.9279], ["O", 0.4759, 0.4924, 0.7451], ["O", 0.3556, 0.9808, 0.7629], ["O", 0.9606, 0.9008, 0.7789], ["O", 0.9844, 0.4841, 0.9632], ["O", 0.9436, 0.2382, 0.7672], ["O", 0.0112, 0.8562, 0.9068], ["O", 0.7042, 0.6017, 0.7948], ["O", 0.3338, 0.4594, 0.9119], ["Ga", 0.1477, 0.3281, 0.8967], ["O", 0.2446, 0.6997, 0.7187], ["O", 0.1564, 0.3275, 0.9655], ["O", 0.9734, 0.3851, 0.8255], ["O", 0.5282, 0.0089, 0.8276], ["La", 0.7719, 0.2192, 0.8035], ["La", 0.5873, 0.93, 0.6698], ["O", 0.6867, 0.8306, 0.6383], ["La", 0.2976, 0.0425, 0.669], ["La", 0.0894, 0.6538, 0.6757], ["O", 0.8102, 0.1408, 0.6397], ["O", 0.0825, 0.8545, 0.6966], ["La", 0.6293, 0.5471, 0.9216], ["O", 0.3135, 0.1013, 0.8878], ["O", 0.1708, 0.344, 0.6406], ["La", 0.8655, 0.9485, 0.9307], ["La", 0.6575, 0.2623, 0.7132], ["La", 0.0297, 0.6555, 0.9266], ["Ga", 0.8558, 0.6983, 0.77], ["Ga", 0.314, 0.4785, 0.9505], ["Ga", 0.1472, 0.7181, 0.8004], ["O", 0.7107, 0.9205, 0.8008], ["O", 0.2293, 0.5983, 0.7908], ["O", 0.7512, 0.1058, 0.7037], ["O", 0.3369, 0.1132, 0.8219], ["O", 0.5393, 0.846, 0.7491], ["O", 0.646, 0.7783, 0.9032], ["O", 0.4517, 0.0012, 0.7026], ["La", 0.7946, 0.5689, 0.8454], ["O", 0.6569, 0.8343, 0.9633], ["O", 0.4829, 0.0003, 0.9621], ["La", 0.3646, 0.5189, 0.6704], ["O", 0.4795, 0.0095, 0.6384], ["O", 0.8339, 0.1493, 0.9624], ["O", 0.2581, 0.7544, 0.9004], ["La", 0.0694, 0.4865, 0.7457], ["O", 0.1635, 0.831, 0.6386], ["Ga", 0.8753, 0.9211, 0.8122], ["La", 0.8014, 0.0024, 0.7453], ["O", 0.3448, 0.2058, 0.6363], ["O", 0.0403, 0.4223, 0.9001], ["O", 0.0113, 0.0092, 0.6401], ["La", 0.802, 0.2854, 0.9273], ["O", 0.3469, 0.2045, 0.9664], ["La", 0.8771, 0.8504, 0.6762], ["O", 0.9993, 0.4851, 0.6397], ["O", 0.8276, 0.673, 0.9608], ["O", 0.6756, 0.2877, 0.7612], ["La", 0.493, 0.6852, 0.7889], ["O", 0.5863, 0.7128, 0.6924], ["O", 0.9778, 0.0459, 0.7102], ["O", 0.9302, 0.4258, 0.704], ["O", 0.0092, 0.6628, 0.7696], ["O", 0.4448, 0.6793, 0.8466], ["O", 0.4038, 0.4508, 0.8116], ["La", 0.1481, 0.9919, 0.7412], ["O", 0.7974, 0.4911, 0.9002], ["O", 0.2232, 0.3805, 0.8581], ["O", 0.5569, 0.4648, 0.87], ["Ga", 0.3942, 0.872, 0.7343], ["O", 0.3269, 0.651, 0.9639], ["La", 0.9761, 0.2459, 0.6775], ["Ga", 0.6716, 0.4892, 0.6543], ["O", 0.1645, 0.821, 0.9643], ["O", 0.5221, 0.5052, 0.6374], ["Ga", 0.4223, 0.4933, 0.8523], ["La", 0.6492, 0.8958, 0.8587], ["La", 0.4997, 0.3269, 0.7871], ["O", 0.4895, 0.5054, 0.9652], ["O", 0.7941, 0.737, 0.7347], ["Ga", 0.6205, 0.6047, 0.719], ["O", 0.8349, 0.6557, 0.6399], ["O", 0.9934, 0.0935, 0.8305], ["O", 0.6664, 0.3312, 0.6391], ["O", 0.3416, 0.2033, 0.7109], ["Ga", 0.3021, 0.3282, 0.7312], ["La", 0.5154, 0.1768, 0.8631], ["La", 0.2404, 0.0317, 0.9352], ["O", 0.6682, 0.3404, 0.9611], ["Ga", 0.3587, 0.9645, 0.8056], ["O", 0.8293, 0.8099, 0.8459], ["La", 0.1361, 0.3076, 0.8069], ["La", 0.1763, 0.5888, 0.8611], ["O", 0.0562, 0.7009, 0.8372], ["O", 0.6567, 0.484, 0.6941], ["O", 0.6575, 0.3364, 0.8252], ["O", 0.0322, 0.0046, 0.9658], ["O", 0.1987, 0.3951, 0.7106], ["O", 0.6366, 0.066, 0.8937]]}, "definitions": "The barrier for holes is the channel's valence edge less the insulator's, and that for electrons is the insulator's conduction edge less the channel's. By our own rule, the glass's valence edge passes over one filled level for every 20 anions, which in oxides usually puts it 0.2 to 0.7 eV under the highest, and with nitrogen can put it further. Its conduction edge passes over up to as many empty levels that are spread over fewer than ten atoms.", "run_times": ["r²SCAN and HSE06 on the channel's crystal (8 atoms): 8 s on 16 vCPUs (Intel Xeon).", "melt, quench and vibrations of the glass with PET-MAD, 6 runs (100 atoms): 1,603 to 2,159 s each on 4 vCPUs (AMD EPYC).", "r²SCAN relaxation of the glass in the DFT code, 6 runs (100 atoms): 119 to 457 s each on 16 vCPUs (AMD EPYC, Intel Xeon).", "levels of the glass in the DFT code, once with HSE06 and twice with dielectric-dependent PBE0, 6 runs (100 atoms): 349 to 1,596 s each on 16 vCPUs (AMD EPYC, Intel Xeon).", "melt and quench of the insulator on the channel with PET-MAD, 10 runs (270 atoms): 560 to 1,068 s each on 16 vCPUs (AMD EPYC, Intel Xeon).", "r²SCAN relaxation of the stack in the DFT code, 10 runs (366 atoms): 232 to 871 s each on 16 vCPUs (Intel Xeon)."]}